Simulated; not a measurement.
{"material": "amorphous As₅₀Te₅₀", "family": "chalcogenide glasses", "design": {"Ge": 0, "As": 50, "Sb": 0, "Si": 0, "Ga": 0, "chalcogens": {"Te": 100}}, "nominal_atomic_percent": {"As": 50, "Te": 50.0}, "method": "A learned potential (a NEP fitted to r²SCAN-D3) cooled 16 melts of about 400 atoms from 1400 K at 0.5 K/ps in LAMMPS. The melts were cooled under 0.1 GPa, which was then released. The densities and neighbours are the potential's, at 300 K, over the 16 that stayed amorphous. The mean coordination counts an atom's neighbours, which lie within 1.18 times the sum of the covalent radii. The neighbours are counted in the same way. The rest are means over small cells, which the potential quenched faster. r²SCAN-D3 in the DFT code relaxed the atoms without spin, in a cell whose volume the potential had set, and HSE06 was run on the result. A gap lies between a cell's highest filled and lowest empty levels at Γ. The gap without tail states leaves about four orbitals per hundred atoms out of each band. The formation energy is from the elements' crystals, with no correction. The quench is many orders of magnitude faster than any real melt's, and the glass has no hydrogen or pores, so a deposited film may be denser or lighter. This composition may crystallise or unmix when it is really melted. In tests r²SCAN-D3 lowered the potential's resting cells by 20 to 75 meV/atom, so the potential's structures are approximate.", "check_against_measurements": {"summary": "This method's density was compared with 44 bulk chalcogenide glasses. It was 5% low on average and 12% low at worst, and a change between any two was off by 4.4% (root mean square). Between like glasses of one series it did no better than keeping the volume of an atom constant. The error follows the composition, for a reason that is unchecked. Ge–As–Se glasses with at most 25% Ge and at least 60% Se were 6 to 10% too light and GeS₂ 12%, while selenides with 33 to 40% Ge were within 2%, glasses with Ga within about 3%, and tellurides 0 to 5% too light. The number density is the same quantity over the known mean mass, so it has the same errors. No deposited film was compared, and nor was any gap, formation energy or coordination number.", "properties": {"density": {"bar": "met", "least_change_taken_as_resolved": "13%"}, "number density": {"bar": "met", "least_change_taken_as_resolved": "13%"}}}, "density_g_per_cm3": {"mean": 5.332, "standard_error": 0.008}, "atoms_per_nm3": {"mean": 31.71, "standard_error": 0.045}, "mean_coordination": {"mean": 2.639, "standard_error": 0.006}, "formation_energy_ev_per_atom": {"mean": 0.106, "standard_error": 0.002}, "r2scan_gap_ev": {"mean": 0.655, "standard_error": 0.046}, "r2scan_gap_without_tail_states_ev": {"mean": 1.087, "standard_error": 0.018}, "hse06_gap_ev": {"mean": 0.941, "standard_error": 0.058}, "hse06_gap_without_tail_states_ev": {"mean": 1.424, "standard_error": 0.021}, "each_glass_density_g_per_cm3": [5.349, 5.312, 5.311, 5.355, 5.366, 5.331, 5.348, 5.351, 5.37, 5.299, 5.275, 5.313, 5.336, 5.284, 5.371, 5.342], "neighbours": {"As": {"As": {"number": 1.731, "distance_angstrom": 2.514}, "Te": {"number": 1.341, "distance_angstrom": 2.685}}, "Te": {"As": {"number": 1.341, "distance_angstrom": 2.685}, "Te": {"number": 0.864, "distance_angstrom": 2.917}}}, "small_cells": {"asked": 6, "relaxed": 6, "with_hse06": 6, "whose_relaxation_ended_early": 0, "with_crystalline_order": 0}, "run_times": ["a learned potential's quench at 0.5 K/ps in LAMMPS, 4 melts to a run, 4 runs (400 atoms): 4,747 to 6,310 s each on 4 vCPUs (AMD EPYC).", "a learned potential's quench of 6 small cells in LAMMPS (80 atoms): 251 s on 4 vCPUs (AMD EPYC).", "r²SCAN-D3 relaxation, 6 runs (80 atoms): 173 to 575 s each on 16 vCPUs (AMD EPYC, Intel Xeon).", "r²SCAN-D3 single point, 6 runs (80 atoms): 10 to 38 s each on 16 vCPUs (AMD EPYC, Intel Xeon).", "HSE06 single point, 6 runs (80 atoms): 27 to 100 s each on 16 vCPUs (AMD EPYC, Intel Xeon)."]}